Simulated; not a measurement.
{"film": "amorphous InGaZnO₄ (cooled at 270 K/ps)", "defect": "one F in place of an O", "series": "F atoms in place of O in amorphous InGaZnO₄ (cooled at 270 K/ps), from site to site", "method": "Plane-wave PAW DFT in our DFT code, at the one k-point (¼, ¼, ¼) and at the film's own fixed lattice. r²SCAN found the structures, with the middle of a smooth cutoff at 330 eV in the searches and then at 540 eV. HSE06, DD-PBE0 and HISS are single points at those structures, at 510 eV. DD-PBE0 has 1/ε∞ = 0.279 of exact exchange, by the film's calculated ε∞, and HISS is a double range-separated hybrid. An even number of electrons was relaxed without spin, and then tested for a lower magnetic state in r²SCAN, but not in the hybrids. \"HSE06, relaxed\" is no single point, but has each structure converged again in HSE06. At each charge DFT relaxed starting structures about the site. Where a first round of those gave a form of the wanted sort, with an even number of electrons, a learned potential proposed more. The lowest form of that sort was taken, which needn't be the lowest in the cell. Where hops were searched, it then settled, step by step, into any lower minimum that it reaches with its charge kept, either over less than 0.2 eV or, if that minimum is no hop away, by a way no higher than its lowest hop. The film wasn't annealed about it. At +1 it's the ion F⁻ at the chosen O's site, or within 2.5 Å of it. At −1, r²SCAN searched for a form that traps two further electrons on metals, of which one lies within 4.2 Å of that site or of the ion. Where there is none, or the level (+1/−1) lies over the conduction edge, it's a shallow donor as far as this search shows, and any such trap is at most metastable. Its starts had the ion at or beside its site, so that form and level are for an ion that has had no time to diffuse away. Parting into a neutral vacancy and a distant ion is often lower, and is estimated apart, where both were calculated. That adds the vacancy's formation energy to that of the added ion that is its cell's lowest in r²SCAN, with no interaction or barrier. Charge 0 wasn't searched, since all three traps of one electron that we tested gave it to the band in a larger cell. A formation energy has the Fermi level at the same method's conduction edge, counts F from ½F₂ and O from ½O₂ at rest, and has Kumagai and Oba's correction for a charge's images. A level (q/q′) is the Fermi level at which those charges' lowest forms tie. Unless they say otherwise, levels are counted from the same method's conduction edge in the perfect cell, with its atoms at rest, so a positive one is in the band. The valence edge is that cell's highest filled level, and a level under it means that the holes would rather be in the band. Two charges' forms may lie at different places, and what is calculated from both then includes the energy of that move. The edges are from a 2×2×2 mesh through Γ. Electrons that spread over more than a quarter of the atoms are the band's, and give no value. Atoms' charges and spins, lengths and harmonic wavenumbers are r²SCAN's, the last with all but the defect's own atoms held. A free energy adds the ideal gases, those atoms' modes and an O₂'s spin states, less the chosen O's three modes for each O of the film that those atoms include or replace, and no other change in the film's vibrations or edges. To see whether the glass itself had relaxed, each of r²SCAN's forms was undone and relaxed, which can miss a gain. A form one hop away wasn't, and may include one. It's the end of a hop that was recorded, and others may end lower. In, Ga and Zn count as bonded to O, F or N within 2.65, 2.35 and 2.5 Å, and to Cl within 0.35 more. Two anions are bonded within 2.1 Å, or 2.3 with Cl. A metal's count of O leaves out an added O₂. Its bond to O is broken or made if it passes that length by 0.15 Å on both sides. Coordinates are in Å from the middle of the defect's anions, or from the O that has most of a lone hole, as are a form's distances to the chosen site and to other forms. The film's change leaves out any atom that is added or taken out, with its bonds.", "film's_making": "The film is modelled by 8 cubic, periodic and stoichiometric cells of 168 atoms, with no surface and no hydrogen of their own. A learned potential cooled each from a melt, at 270 K/ps from 1,900 to 700 K, at no pressure. r²SCAN relaxed the cells to zero pressure, though a cube keeps a shear stress of about 1 GPa, and aged them: it put a vacancy (neutral, and +2) or a proton at each O, or a hydride beside each metal atom, relaxed, undid that and relaxed again, and kept any form that was over 0.04 eV lower with no O–O or metal–metal bond. A wider search can still find lower ones. A sputtered or ALD film isn't made so, and its structure may differ.", "known_errors": "At 30 sites of ten such defects in three compositions, r²SCAN's search was repeated with up to twice the starts and other random shakes. Of their 55 forms, 51 kept their energy within 0.05 eV. The other four differed by 0.3 to 0.5 eV (20 to 35% of r²SCAN's mean gap), two each way, so a search can miss a lower form. The two that fell were among the five traps beside F or Cl, so the level (+1/−1) may well be too high, there by 0.15 eV. In cells four times as large, relaxed again in r²SCAN at the lower cutoff and with no new search, 55 formation energies moved by 0.13 eV, and 39 levels by 0.12 (root mean squares; both about 9% of that gap). Those of charged added O, of two holes and of two trapped electrons moved by up to 0.5. At the same structures, 16 r²SCAN levels differed in VASP by 0.04 eV, and 47 formation energies by 0.08 (root mean squares; 3 and 6% of that gap). From each method's conduction edge, 27 two-electron levels of added O, and of N, F or Cl in an O's place, lay on average 0.60 eV higher in r²SCAN than in the RPA with G₀W₀'s edge, and 0.42 higher in HSE06 (20 and 14% of G₀W₀'s gap). DD-PBE0's and HISS's differed from the RPA's by 2 and 4% of it (root mean squares).", "lab_check": "No energy or level of this defect in an amorphous film was compared with a measurement, so those and their trends with composition are unchecked. In crystals, the enthalpies of making ZnF₂ and GaF₃ from their metals' oxides and F₂, with O₂ given off, were compared with measured ones, at 298 K and with r²SCAN's harmonic modes. HSE06's were 2.5% off (0.05 eV for each F; a root mean square), within our bar of 0.2 eV, r²SCAN's and DD-PBE0's 3%, and HISS's 6%. In crystalline In₂O₃ and ZnO, r²SCAN's search found no form that traps further electrons. That agrees with measured films of In₂O₃ and (Mg,Zn)O, in which F is a shallow donor, though most of their F gives no carrier. HSE06's gap of amorphous InGaZnO₄ is 21% under measured ones, and DD-PBE0's and HISS's are 8 to 9% over.", "cell": {"atoms": "In24 Ga24 Zn24 O96", "side_Å": 12.96, "film's_density_g/cm³": 5.75}, "site": "cell 8, site 107 (GaZn3), an O that was chosen at random, apart from its cell's others", "that_O_in_the_perfect_film": {"its_metals_(and_how_many_O_each_has)": "Ga at 1.89 Å (4 O), Zn at 2.04 Å (4 O), Zn at 2.04 Å (4 O), Zn at 2.10 Å (4 O)", "Bader_charge_e": -1.3, "electron's_potential_energy_over_the_mean_at_O_eV": 0.13, "atoms_within_3.5_Å_of_it_xyz": "O 0.00 0.00 0.00; Ga -0.36 1.59 0.95; Zn 1.79 0.30 -0.93; Zn -0.35 -1.07 1.70; Zn -1.61 -1.04 -0.84; O -1.21 0.61 2.25; Zn -0.66 1.80 -2.05; O -0.39 -2.61 -1.00; O -1.38 2.50 -0.28; O 1.28 1.95 -1.76; O -1.97 -2.08 0.93; O 1.77 -1.17 -2.27; O 3.16 0.06 0.33; O 0.99 2.62 1.68; Ga 1.36 -2.80 -1.45; O -0.72 0.39 -3.35"}, "cell's_gap_eV": {"r²SCAN": 1.33, "HSE06": 2.42, "DD-PBE0": 3.39, "HISS": 3.34, "HSE06, relaxed": 2.45}, "calculated_static_permittivity_in_the_correction": 12.3, "charges": [{"charge": "+1", "starting_structures": "22", "it_is": "a fluoride ion", "its_anions": [{"atom": "F", "its_metals_(and_how_many_O_each_has)": "Ga at 1.92 Å (3 O), Zn at 2.16 Å (3 O), Zn at 2.17 Å (3 O)", "Bader_charge_e": -0.8}], "from_the_chosen_site_Å": 0.37, "film's_change": {"furthest_move": "Zn by 0.64 Å", "move_over_0.5_Å": "1 Zn", "bonds_made": "1 Zn–O"}, "atoms_within_3.5_Å_xyz": "F 0.00 0.00 0.00; Ga -0.64 1.59 0.87; Zn -0.85 -1.24 1.56; Zn 1.74 0.29 -1.26; O -1.62 0.49 1.91; O 0.98 1.87 -1.92; O -0.66 -2.61 -0.98; O 2.88 -0.03 0.16; O -1.62 2.38 -0.44; Zn -0.96 1.72 -2.23; Zn -2.31 -1.59 -1.24; O 1.44 -1.24 -2.42; O 0.70 2.58 1.58; O -2.41 -2.20 0.74; O 0.85 0.37 3.29; Ga 1.05 -2.87 -1.57", "its_own_atoms'_wavenumbers_cm⁻¹": [421, 288, 157], "formation_energy_eV": {"r²SCAN": -1.33, "HSE06": -1.15, "DD-PBE0": -0.76, "HISS": -0.86, "HSE06, relaxed": -1.12}, "of_which_the_images'_correction_in_r²SCAN_eV": 0.12, "to_add_for_a_free_energy_eV": {"against": "1 bar of F₂ and 0.2 bar of O₂", "100 °C": -0.07, "250 °C": -0.1, "400 °C": -0.13}}, {"charge": "−1", "starting_structures": "44, of which 28 shared their charge with a band, or had no bond to hold it", "it_is": "a fluoride ion, with two electrons trapped near it", "its_anions": [{"atom": "F", "its_metals_(and_how_many_O_each_has)": "Ga at 1.88 Å (3 O), Zn at 2.11 Å (3 O), Zn at 2.18 Å (4 O)", "Bader_charge_e": -0.8}], "trapped_electrons": {"of_the_highest_filled_level": "Zn with 2 O has 22% (and gains 0.53 e), Ga with 3 O has 20% (and gains 0.66 e)", "closest_of_those_metals": "Zn–Ga at 2.42 Å, against 3.83 in the perfect film"}, "from_the_chosen_site_Å": 0.51, "film's_change": {"furthest_move": "Ga by 1.71 Å", "move_over_0.5_Å": "1 Ga, 4 O and 3 Zn", "bonds_broken": "2 In–O, 1 Ga–O and 2 Zn–O", "bonds_made": "2 In–O and 5 Zn–O"}, "atoms_within_3.5_Å_xyz": "F 0.00 0.00 0.00; Ga -0.75 1.47 0.88; Zn 1.59 0.08 -1.39; Zn -0.81 -1.45 1.41; O -1.69 0.30 1.88; O 2.76 -0.23 0.05; O -1.67 2.26 -0.48; O 0.98 1.77 -2.01; O 0.94 -1.52 -2.26; O -0.12 -2.88 0.14; O 0.57 2.46 1.64; Zn -0.97 1.68 -2.31; Zn -2.59 -1.46 -1.10; Ga -0.89 -1.35 -2.81", "its_own_atoms'_wavenumbers_cm⁻¹": [482, 295, 150], "trapped_electrons'_Kohn–Sham_level_from_the_conduction_edge_eV": {"r²SCAN": -0.31, "HSE06": -0.9, "DD-PBE0": -1.78, "HISS": -1.42, "HSE06, relaxed": -0.97}, "formation_energy_eV": {"r²SCAN": 0.46, "HSE06": 0.18, "DD-PBE0": -0.25, "HISS": -0.2, "HSE06, relaxed": 0.15}, "of_which_the_images'_correction_in_r²SCAN_eV": 0.09, "to_add_for_a_free_energy_eV": {"against": "1 bar of F₂ and 0.2 bar of O₂"}}], "between_the_charges'_forms_in_r²SCAN_Å": {"+1 and −1": 0.2}, "levels_from_the_conduction_edge_eV": {"(+1/−1)": {"r²SCAN": 0.89, "HSE06": 0.67, "DD-PBE0": 0.26, "HISS": 0.33, "HSE06, relaxed": 0.64}}, "stablest_of_these_charges_at_the_conduction_edge,_before_any_hop": {"r²SCAN": "+1", "HSE06": "+1", "DD-PBE0": "+1", "HISS": "+1", "HSE06, relaxed": "+1"}, "those_methods_agree_on_it": true, "repeats": [{"method": "Exact exchange with RPA correlation in our DFT code, on r²SCAN's orbitals, with a screening cutoff of 200 eV and at the same k-point and structures. The program warns of so coarse a mesh, but in one InGaZnO₄ cell a 2×2×2 one moved a level and two barriers of vacancies or H by under 0.01 eV (about 1% of a barrier). The gap and the edge are G₀W₀'s, on r²SCAN, with a 2×2×2 mesh and a screening cutoff of 100 eV, and the images' correction is r²SCAN's.", "cell's_gap_eV": 2.81, "level_(+1/−1)_from_the_conduction_edge_eV": 0.33}], "notes": ["At charge −1, in r²SCAN, the highest filled level lies within 0.55 eV of the conduction edge, so in a larger cell the band may take its electrons.", "At charge −1, the film doesn't go back once the defect is undone, but in r²SCAN stays 0.14 eV over where it began.", "In r²SCAN, HSE06, DD-PBE0, HISS and relaxed HSE06 it's a shallow donor here, unless the ion can leave its site behind, and this form at −1 is at most metastable."], "note_on_the_runs": "A run of rough relaxations has up to four, with the time of all and the steps of the longest.", "run_times": ["rough r²SCAN relaxations of a search, in our DFT code, 28 runs (168 atoms): 93 to 2,918 s each on 4 vCPUs (AMD EPYC, Intel Xeon).", "relaxations with a learned potential, and not DFT (168 atoms): 7 s on one shared H100.", "r²SCAN relaxation and single point, in our DFT code, 4 runs (168 atoms): 186 to 320 s each on 8 vCPUs (AMD EPYC, Intel Xeon).", "single points in HSE06, DD-PBE0, HISS, with the search for lower states, in our DFT code, 2 runs (168 atoms): 43 to 77 s each on one H100.", "HSE06 relaxation and single point, in our DFT code, 2 runs (168 atoms): 23 to 42 s each on one H100.", "r²SCAN force constants by finite differences, in our DFT code, 3 runs (168 atoms): 199 to 779 s each on 8 vCPUs (AMD EPYC, Intel Xeon).", "the molecule F₂ in each method, with its modes, in our DFT code (2 atoms): 166 s on 8 vCPUs (AMD EPYC).", "the molecule O₂ in each method, in our DFT code (2 atoms): 69 s on one H200.", "single point with r²SCAN, then GW, in our DFT code (168 atoms): 38 s on one H200.", "single point with r²SCAN, then the RPA, in our DFT code, 2 runs (168 atoms): 98 to 107 s each on one H100.", "rough r²SCAN relaxations of a search, in our DFT code (168 atoms): 49 s on 8 vCPUs (AMD EPYC).", "single points in HSE06, DD-PBE0, HISS, with the search for lower states, in our DFT code (168 atoms): 39 s on one H200.", "HSE06 relaxation and single point, in our DFT code (168 atoms): 20 s on one H200.", "single points in r²SCAN, HSE06, DD-PBE0, HISS, with the search for lower states, in our DFT code (168 atoms): 117 s on one H200.", "single points in HSE06, with the search for lower states, in our DFT code (168 atoms): 37 s on one H200."]}